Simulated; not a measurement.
{"formula": "ScAl3", "space_group": "Pm-3m", "property": "Seebeck coefficient against doping and temperature", "of": {"carriers": "holes"}, "method": {"name": "Boltzmann equation at a constant relaxation time, on r²SCAN's bands with spin–orbit coupling", "program": "The DFT code and BoltzTraP2 26.3.1", "known_error": "In our tests on six undoped semimetals at 300 K, it had the wrong sign in four, and missed the measured coefficients by 9 to 177 μV/K. In later tests with the DFT code on ScAs and WSi₂, whose bands overlap by over 1 eV, it had the right signs, and missed their small coefficients by up to 7 μV/K. Our only test on a doped crystal whose bands overlap by over 0.1 eV in r²SCAN was Cu₃SbSe₄, which is really a semiconductor, and there it missed measured coefficients by up to 340 μV/K."}, "notes": ["Each mass is that of one parabolic band with as many holes and the same conductivity or Seebeck coefficient. Those are of the holes alone, and count the undoped crystal's own among them. The Seebeck mass is null where no such band was found.", "While one sign of carrier conducts, the coefficient depends on how the relaxation time changes with energy, and not on its length. The second set of values has scattering in proportion to the density of states, which in doped crystals missed measurements by more, nearly always falling short, and sometimes had the wrong sign. Among undoped semimetals it had the measured sign in CoSi, NbP, NbAs, TaAs and ScAs, but on r²SCAN's bands not in Fe₂VAl.", "Doping only moves the Fermi level in the static crystal's bands, which is crude at 10²¹ per cm³. Phonon drag and polarons are left out, and whether the crystal can be so doped or so heated isn't calculated."], "caution": "Some of these results are doubtful; see the notes after them.", "structure": {"cell": {"a": 4.086}, "sites": [["Sc", "1a", 0, 0, 0], ["Al", "3c", 0, 0.5, 0.5]], "relaxed_in": "r²SCAN", "starting_structure": "a calculated one from the Materials Project"}, "values": {"net_doping_per_cm3": [1e+18, 1e+19, 1e+20, 1e+21], "seebeck_coefficient_microvolt_per_K": {"300 K": [1, 1, 1, 1], "600 K": [2, 2, 2, 1], "900 K": [2, 2, 2, 2]}, "seebeck_coefficient_with_scattering_by_density_of_states_microvolt_per_K": {"300 K": [-3, -3, -3, -2], "600 K": [-2, -2, -3, -3], "900 K": [-1, -1, -1, -3]}, "conductivity_over_relaxation_time_1e18_per_ohm_m_s": {"300 K": [720, 720, 720, 720], "600 K": [720, 720, 720, 720], "900 K": [710, 710, 710, 720]}, "undoped_seebeck_coefficient_microvolt_per_K": {"300 K": 1, "600 K": 2, "900 K": 2}, "undoped_seebeck_coefficient_with_scattering_by_density_of_states_microvolt_per_K": {"300 K": -3, "600 K": -2, "900 K": -1}, "undoped_conductivity_over_relaxation_time_1e18_per_ohm_m_s": {"300 K": 720, "600 K": 720, "900 K": 710}, "undoped_carriers_of_each_sign_per_cm3": {"300 K": 6e+21, "600 K": 6e+21, "900 K": 6.1e+21}, "fermi_level_below_the_valence_band_top_eV": {"300 K": [0.97, 0.97, 0.97, 1.02], "600 K": [0.97, 0.97, 0.97, 1.02], "900 K": [0.96, 0.97, 0.97, 1.02]}, "conductivity_mass_in_electron_masses": {"300 K": [0.47, 0.47, 0.47, 0.51], "600 K": [0.47, 0.47, 0.48, 0.52], "900 K": [0.48, 0.48, 0.49, 0.52]}, "seebeck_mass_in_electron_masses": {"300 K": [0.49, 0.49, 0.49, null], "600 K": [0.55, 0.55, 0.55, 0.5], "900 K": [0.62, 0.62, 0.61, 0.54]}, "highest_power_factor_over_relaxation_time_1e10_W_per_m_K2_s": {"300 K": 0.058, "600 K": 0.26, "900 K": 0.43}, "doping_at_that_power_factor_per_cm3": {"300 K": 1e+17, "600 K": 1e+17, "900 K": 1e+17}, "seebeck_coefficient_at_that_power_factor_microvolt_per_K": {"300 K": 1, "600 K": 2, "900 K": 2}, "overlap_of_these_bands_eV": 4.24}, "ground_state": {"method": "r²SCAN", "program": "dft", "energy_above_hull_meV_per_atom": 0, "magnetic_order": "none"}, "notes_on_the_results": {"notes": ["The undoped crystal's own electrons and holes change the coefficient by 10 μV/K or more up to 10²¹ per cm³ at 300 K, up to 10²¹ at 600 K and up to 10²¹ at 900 K, and the second set's often at heavier doping and lower temperature too. Those values hang on the overlap, and on giving electrons and holes the same relaxation time. r²SCAN can close a real gap. HSE06 gives these bands no gap.", "The bands have an overlap of 4.24 eV, against an overlap of 4.26 eV without spin–orbit coupling. A narrow gap or an overlap can change much with the method, and these results with it.", "Within 0.3 eV of their top, the valence bands have maxima at X (3 valleys). Valleys with a barrier of under 15 meV between them count as one.", "BoltzTraP2 interpolated the bands from 714 k-points that symmetry leaves distinct, and misses further points in and around the overlap by about 5 meV.", "If the real crystal has a gap, even HSE06 may leave it too narrow or closed, since the structure was relaxed without one, which can move the bonds that set it.", "The undoped values hang on the overlap, and the coefficient above all on the assumption that electrons and holes have the same relaxation time. At 300, 600 and 900 K the two sets disagree even in its sign, so the bands alone don't settle it.", "The highest power factor is sought among the dopings of 10¹⁷ to 10²¹ per cm³ that give the coefficient the carriers' own sign, and leave the Fermi level within 0.5 eV of the overlap. At 300, 600 and 900 K it is still rising at one of those limits. At 300, 600 and 900 K its coefficient is under 100 μV/K in size, so the carriers' own conduction of heat would leave a poor thermoelectric.", "The remaining notes are on the crystal's structure and ground state.", "Learned potentials relaxed some other structures of this formula and put them higher, and DFT didn't calculate them, so one may still be lower."]}, "run_times": {"this_property": ["r²SCAN+SOC single point with band energies (4 atoms, 686 k-points, bands at 35 k-points): 8 s on 4 vCPUs (AMD EPYC).", "r²SCAN+SOC single point with band energies, 3 runs (4 atoms, 686 k-points): from 5 s (bands at 251 k-points) to 7 s (bands at 243 k-points) on 16 vCPUs (AMD EPYC), summing to 19 s.", "BoltzTraP2, band interpolation and Boltzmann transport (4 atoms, 9 bands, 714 irreducible k-points): 57 s on 4 vCPUs (AMD EPYC).", "BoltzTraP2, band interpolation and search for valleys (4 atoms, 9 bands, 714 irreducible k-points): 46 s on 4 vCPUs (AMD EPYC).", "Together these used 12 vCPU-minutes."]}}